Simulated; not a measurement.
{"property": "capture of carriers at a defect's level", "host": "4H-SiC", "formula": "SiC", "space_group": "P6_3mc", "defect": "a vacancy of C", "symbol": "v_C", "level": "(+2/+1)", "lies_on": "the quasi-cubic site of C", "series": ["Capture at the levels of v_C in 4H-SiC", "Capture at the (+2/+1) level of v_C in 4H-SiC, alone and with a neighbouring defect", "Capture at the (+2/+1) level of defects on a site of C in 4H-SiC", "Capture at the (+2/+1) level of a vacancy on a group-IV site, in several hosts"], "method": "Every value is calculated by DFT, and not measured, in our plane-wave PAW DFT code. Each is under its method's name: the screened hybrid HSE06; DD-r²SCAN, which is r²SCAN with a share of 1/ε∞ = 0.151 of unscreened exact exchange; the middle-range hybrid HISS; or plain r²SCAN, whose gap is too narrow. The cell has 160 sites, on r²SCAN's lattice, with a shifted 2×2×2 k-mesh and smooth cutoffs centred on 390 eV (HSE06, DD-r²SCAN, HISS and r²SCAN). Each charge's start came from a search of many sites, shapes and spins in r²SCAN and HSE06, on an earlier build. HSE06 relaxed those starts. To find two states that a downhill path joins, one charge's structure is then given the other charge and relaxed. Each method relaxed both states at those spins, and followed each along the line through the minima, with closed shells kept unpolarised. Lower electronic states were searched for at both minima's structures, and not at the other points. The points take a looser SCF tolerance than the default, which moved a test's energy by under 0.2 meV. Where the carrier leaves its orbital on the defect, the difference of the two curves is extended as a straight line. Levels have Kumagai and Oba's correction (Phys. Rev. B 89, 195205), and count from that method's own band edges. The ions beyond the cell are added, as a second vibration that a point charge displaces, to the relaxation energies, Huang–Rhys factors, light, barriers and cross-sections. Cross-sections follow Alkauskas, Yan and Van de Walle (Phys. Rev. B 90, 075202), on each method's anharmonic curves. All take HSE06's electron–phonon coupling with the bands within 26 meV of the edge, uncorrected for the cell's charge, and a point charge's Sommerfeld factor at HSE06's harmonic mean mass. That analysis is by our own code. There is no spin–orbit coupling, dispersion term, vibrational entropy or narrowing of the gap by vibrations.", "lab_check": {"result": "This kind missed most of the marks that were set before it was compared with measurements. Only its levels passed. The figures are HSE06's, mostly for Si, Ge and GaN, and no gate oxide or silicon nitride was checked.", "levels": "Passed in HSE06 and DD-r²SCAN, and missed in the other two. 55 of 57 were found, and missed by 0.13 eV on average (10% of the gap), and by up to 0.67. DD-r²SCAN's missed by 0.13, HISS's by 0.18 and r²SCAN's by 0.28. Differences within a host missed by 0.14 eV, which is 90% of their mean size, though those over 0.2 eV had the right sign in 93% of pairs. The only three in oxides (Ga₂O₃ and ZnO) were all about 0.4 eV too shallow (34 to 71% of their depth). HSE06's gaps of GaN and AlN are 8% too narrow, and the other hybrids' 5 to 16% too wide. Oxides' gaps may be further off.", "relaxation_energies": "Missed. 20 were too large by 0.17 eV on average (53% of the measured mean), as an offset and not a factor, and the other hybrids' were larger still. In GaN about 0.07 eV of that comes from how the measured ones are defined. Changes within a host were good to 28%, and those over 0.1 eV had the right sign in 96% of pairs. Ten phonon energies were 37% too low, largely as they leave out the ions beyond the cell.", "light": "Missed. All 16 energies were too low, by 0.45 eV on average (17%; DD-r²SCAN's missed by 12% and HISS's by 11%) and by up to 1.3 in ZnO, though changes over 0.2 eV within a host all had the right sign. Ten widths in GaN were within 11% on average, but their order was unreliable.", "cross_sections": "Missed badly. 30 of 44 got a value. The 16 that release under three times their relaxation energy were off by a median factor of 10, and by up to 10⁵. The other 14 were off by a median factor of about 6,000, and by up to 10¹⁰ or more, nearly all too low, as were all 7 at attractive centres.", "barriers": "Missed. The cross-sections' own had a value for only 11, which missed by 0.02 eV on average, or as much as their size. Of the 16 classical barriers on the curves, 8 were under 0.1 eV, and the rest were 0.12 to 2.3 eV. So a high barrier or a small cross-section here doesn't show that the real capture is slow."}, "known_error": "A random sample, of 69 levels of 25 defects, was repeated in HSE06 in a cell about twice as large, at one k-point. In gaps over 2 eV the levels moved by 0.3% of the gap on average, the relaxation energies by 1.5% of their mean and the barriers by 5% of theirs. In narrower gaps those were 1.3%, 7% and 27%, the last mostly in a few cases. Cross-sections typically moved under twofold, but at worst by over 10⁵ (in Ge). By the later, fuller set of those repeats, about one in nine distances between the minima, and one in seven Huang–Rhys factors, moved by 10% or more. Searching 26 crossings in all coordinates changed their barriers by about 20% of their mean, and lowered 5 by over 0.1 eV. In a small cell, VASP's HSE06 repeated 172 sums of the two relaxation energies to 0.3% of their mean in the wider gaps, and to 0.5% in the narrower. In one more it ended in another electronic state, and was 55% higher. A barrier that rests on an extended curve is rough. Searching 61 defects again, with three times the random moves, found a lower state at 7 of their 183 stable charges (4%).", "definitions": "Q is the mass-weighted distance along the straight line from the higher charge's minimum (x = 0) to the lower's (x = 1). A charge's relaxation energy is its energy at the other's structure above its own minimum. Its phonon energy is from the cell's curvature along Q about that minimum, and its Huang–Rhys factor counts the phonons in its relaxation. A barrier on the curves is the least classical energy at which the two states meet, with the carrier at its band's edge. Tunnelling or a crossing off the line can make a real activation energy far lower, and a repulsive centre's field adds to it. Marcus's is (released − λ)²/4λ, for the mean relaxation energy λ, where the two are within twofold. A capture is inverted if it releases more than the final charge's relaxation energy. Light's energies are vertical ones, between the level and that band's edge. They're given where they lie in the gap and both charges keep the carrier on the defect, and don't show that it glows. A width is at half height, for a Gaussian. It takes one vibration along the line for all those in the cell, and so is narrower than they would give wherever soft and stiff ones both take part. A cross-section is for direct capture by many phonons alone, into one final structure, and is the coefficient over √(3kT/m), with the density-of-states mass. It leaves out capture through excited or hydrogen-like states, other vibrations, Auger capture and light, so a real one can be far larger. The carrier is taken to be in its band, though many oxides trap holes by themselves. A host's atom between the sites, with an empty site beside it, has sometimes just swung aside by about 1 Å, with its bonds whole. A small v is a vacancy.", "notes_with_values_in_HSE06_unless_they_name_another_method": ["Some of these results are doubtful; see the notes after them."], "band_gap_eV": {"HSE06": 3.14, "DD-r²SCAN": 3.5, "HISS": 3.68, "r²SCAN": 2.61}, "level_above_valence_band_eV": {"HSE06": 1.67, "DD-r²SCAN": 1.76, "HISS": 2.03, "r²SCAN": 1.22}, "distance_between_the_minima_u½Å": {"HSE06": 1.64, "DD-r²SCAN": 1.61, "HISS": 1.69, "r²SCAN": 1.55}, "longest_move_of_an_atom_Å": {"HSE06": 0.17, "DD-r²SCAN": 0.17, "HISS": 0.18, "r²SCAN": 0.16}, "part_of_each_relaxation_energy_from_ions_beyond_the_cell_eV": 0.09, "states": [{"charge": 2, "net_spin_μB": 0, "structure_in_HSE06": "A 4-fold site of C is empty.", "relaxation_energy_eV": {"HSE06": 0.63, "DD-r²SCAN": 0.64, "HISS": 0.7, "r²SCAN": 0.57}, "phonon_energy_meV": {"HSE06": 42, "DD-r²SCAN": 42, "HISS": 43, "r²SCAN": 42}, "Huang_Rhys_factor": {"HSE06": 14.0, "DD-r²SCAN": 14.0, "HISS": 15.0, "r²SCAN": 12.0}}, {"charge": 1, "net_spin_μB": 1, "structure_in_HSE06": "A 4-fold site of C is empty.", "relaxation_energy_eV": {"HSE06": 0.54, "DD-r²SCAN": 0.55, "HISS": 0.57, "r²SCAN": 0.51}, "phonon_energy_meV": {"HSE06": 39, "DD-r²SCAN": 41, "HISS": 41, "r²SCAN": 40}, "Huang_Rhys_factor": {"HSE06": 12.0, "DD-r²SCAN": 12.0, "HISS": 13.0, "r²SCAN": 11.0}}], "electron_capture": {"reaction": "v_C(+2) + e⁻ → v_C(+1)", "centre": "attractive", "energy_released_eV": {"HSE06": 1.47, "DD-r²SCAN": 1.74, "HISS": 1.65, "r²SCAN": 1.39}, "barrier_rests_on_an_extended_curve_in": "HSE06, DD-r²SCAN, HISS and r²SCAN", "Marcus's_barrier_eV": {"HSE06": 0.33, "DD-r²SCAN": 0.56, "HISS": 0.4, "r²SCAN": 0.33}, "emitted_light_eV": {"HSE06": 0.93, "DD-r²SCAN": 1.19, "HISS": 1.07, "r²SCAN": 0.87}, "its_width_at_0_K_eV": {"r²SCAN": 0.36}, "absorbed_light_that_frees_the_carrier_eV": {"HSE06": 2.1, "DD-r²SCAN": 2.38, "HISS": 2.35, "r²SCAN": 1.96}, "doubts_on_the_cross_section": "An attractive centre often captures much faster through its hydrogen-like states.", "direct_multiphonon_cross_section_at_300_K_cm²": {"HSE06": 3.4e-18, "DD-r²SCAN": 6.9e-20, "HISS": 7.3e-19, "r²SCAN": 1.5e-18}, "its_range_among_the_hybrids_in_decades": 1.7, "in_HSE06": {"coupling_eV_per_u½Å": 0.0075, "coupling_taken_at": "v_C(+1)", "Sommerfeld_factor_at_300_K": 19.0, "coefficient_at_300_K_cm³_per_s": 6.7e-11, "cross_section_cm²": {"150 K": 2.5e-18, "450 K": 6.6e-18}, "its_activation_energy_near_300_K_eV": 0.03}}, "hole_capture": {"reaction": "v_C(+1) + h⁺ → v_C(+2)", "centre": "repulsive", "energy_released_eV": {"HSE06": 1.67, "DD-r²SCAN": 1.76, "HISS": 2.03, "r²SCAN": 1.22}, "Marcus's_barrier_eV": {"HSE06": 0.51, "DD-r²SCAN": 0.57, "HISS": 0.76, "r²SCAN": 0.21}, "emitted_light_eV": {"HSE06": 1.04, "DD-r²SCAN": 1.13, "HISS": 1.33, "r²SCAN": 0.65}, "its_width_at_0_K_eV": {"HSE06": 0.43, "DD-r²SCAN": 0.43, "HISS": 0.46, "r²SCAN": 0.41}, "absorbed_light_that_frees_the_carrier_eV": {"HSE06": 2.21, "DD-r²SCAN": 2.31, "HISS": 2.61, "r²SCAN": 1.73}, "direct_multiphonon_cross_section_at_300_K_cm²": {"HSE06": 2.8e-21, "DD-r²SCAN": 7.7e-22, "HISS": 9.7e-23, "r²SCAN": 1.7e-19}, "its_range_among_the_hybrids_in_decades": 1.5, "in_HSE06": {"coupling_eV_per_u½Å": 0.057, "coupling_taken_at": "v_C(+1)", "Sommerfeld_factor_at_300_K": 0.0028, "coefficient_at_300_K_cm³_per_s": 2.6e-14, "cross_section_cm²": {"150 K": 1.2e-22, "450 K": 2.6e-20}, "its_activation_energy_near_300_K_eV": 0.14}}, "agreement_between_methods": {"the_level_lies": {"in the gap's upper half": "HSE06, DD-r²SCAN and HISS", "in the gap's lower half": "r²SCAN"}, "the_lower_barrier_on_the_curves_is": {"neither, within 0.05 eV or both too high": "HSE06", "the hole's": "DD-r²SCAN and r²SCAN", "the electron's": "HISS"}, "the_electron's_capture_is": {"inverted": "HSE06, DD-r²SCAN, HISS and r²SCAN"}, "the_hole's_capture_is": {"inverted": "HSE06, DD-r²SCAN, HISS and r²SCAN"}, "range_of_λ_among_the_hybrids_as_percent_of_its_mean": 9}, "atoms_in_HSE06": {"orbital_that_takes_the_carrier": "By Löwdin's projections at x = 0.5 and one k-point, which can make like atoms differ, it has 18% on Si4 (mostly p), 14% on Si2 (mostly p), 14% on Si1 (mostly p) and 13% on Si3 (mostly p), and 7% on the half of the atoms that is furthest from the defect.", "bonds_and_near_distances_that_change_most_Å_from_+2_to_+1": ["Si4–Si3 3.339 → 3.035", "Si2–Si1 3.261 → 3.049", "Si1–Si4 3.337 → 3.230", "C5–Si4 1.832 → 1.899", "C6–Si3 1.852 → 1.914", "Si2–C1 1.851 → 1.903", "Si1–C2 1.851 → 1.903", "Si6–C4 1.930 → 1.901", "Si5–C3 1.930 → 1.901"], "shortest_distances_between_a_vacancy's_neighbours_Å": ["Si–Si 3.26 → 3.05 (3.08 in the perfect crystal)", "Si–Si 3.34 → 3.04 (3.08 in the perfect crystal)", "Si–Si 3.26 → 3.19 (3.08 in the perfect crystal)", "Si–Si 3.26 → 3.19 (3.08 in the perfect crystal)", "Si–Si 3.34 → 3.23 (3.08 in the perfect crystal)", "Si–Si 3.34 → 3.23 (3.08 in the perfect crystal)"], "columns": "atom | place at x = 0, in Å from the defect's middle | move to x = 1, in Å | moments at x = 0 and 1, in μB | Bader charges likewise", "nearest_atoms": ["Si1 | -1.63 0.94 0.67 | 0.03 -0.10 0.02 | 0.00 0.13 | 2.35 2.23", "Si2 | 0.00 -1.88 0.67 | -0.07 0.08 0.02 | 0.00 0.14 | 2.35 2.23", "Si3 | 1.63 0.94 0.68 | -0.05 -0.03 -0.12 | 0.00 0.12 | 2.35 2.22", "Si4 | 0.00 0.00 -2.08 | 0.09 0.05 0.14 | 0.00 0.16 | 2.50 2.25", "C1 | 1.54 -2.65 -0.01 | -0.04 0.04 0.01 | 0.00 0.00 | -2.83 -2.81", "C2 | -1.52 2.66 -0.01 | 0.01 -0.05 0.01 | 0.00 0.00 | -2.83 -2.81", "C3 | 1.54 -0.89 -2.50 | 0.03 0.00 -0.03 | 0.00 0.03 | -2.84 -2.85", "C4 | 0.00 1.78 -2.50 | 0.01 0.02 -0.03 | 0.00 0.03 | -2.84 -2.85", "C5 | -1.54 -0.89 -2.50 | 0.05 0.03 0.04 | 0.00 0.00 | -2.84 -2.80", "C6 | 1.53 0.89 2.52 | -0.02 -0.01 -0.06 | 0.00 0.00 | -2.83 -2.80", "Si5 | 1.54 -0.89 -4.43 | 0.00 0.00 0.01 | 0.00 0.01 | 2.85 2.85", "Si6 | 0.00 1.78 -4.43 | 0.01 0.00 0.01 | 0.00 0.01 | 2.85 2.85"]}, "curves_in_HSE06": {"columns": "x | Q in u½Å | the cell's energy in eV above its own minimum, of v_C(+2) | of v_C(+1). Brackets mark a point that the curve leaves out, as one charge's electrons are changing their state there or before it, and a dash one that wasn't obtained.", "points": ["-2.14 | -3.52 | 2.600 | –", "-1.58 | -2.59 | 1.401 | –", "-1.03 | -1.70 | 0.602 | –", "-0.50 | -0.83 | 0.142 | (0.729)", "0.00 | 0.00 | 0.000 | (0.449)", "0.25 | 0.41 | 0.035 | 0.268", "0.50 | 0.82 | 0.138 | 0.122", "0.75 | 1.23 | 0.308 | 0.031", "1.00 | 1.64 | 0.544 | 0.000", "1.54 | 2.52 | 1.259 | 0.147", "2.08 | 3.41 | 2.237 | 0.608", "2.63 | 4.31 | (3.408) | 1.405", "3.20 | 5.25 | (4.754) | 2.598"]}, "host_crystal": {"primitive_cell_Å": ["3.0779 0.0000 0.0000", "-1.5390 2.6655 0.0000", "0.0000 0.0000 10.0772"], "supercell_matrix": [[0, 4, 0], [2, -1, -1], [-5, -2, 0]], "nearest_image_Å": 12.3, "means_over_directions_in_r²SCAN": {"optical_permittivity": 6.64, "static_permittivity": 10.0, "mean_longitudinal_optical_phonon_meV": 121}, "masses_of_one_band_and_valley_in_HSE06": {"electron": {"density_of_states": 0.35, "harmonic_mean": 0.34}, "hole": {"density_of_states": 1.6, "harmonic_mean": 0.68}}}, "notes_on_the_results": {"notes_with_values_in_HSE06_unless_they_name_another_method": ["In HSE06, DD-r²SCAN and HISS the carrier changes its orbital on the defect between the minima. The curves keep to one orbital, so barriers beyond that change are less sure."]}, "run_times": ["HSE06 relaxation and search for lower electronic states in our DFT code, 3 runs (159 atoms): 18 to 23 s each on one H200.", "HSE06 in our DFT code: both charges' relaxations, the points of both curves, and the searches for lower electronic states (159 atoms): 165 s on one H200.", "HSE06 relaxation of the perfect supercell, and band edges in the primitive cell, in our DFT code (160 atoms): 12 s on one H200.", "HSE06 electron–phonon couplings with the band edges in our DFT code (159 atoms): 57 s on one H200.", "DD-r²SCAN in our DFT code: both charges' relaxations, the points of both curves, and the searches for lower electronic states (159 atoms): 229 s on one H200.", "DD-r²SCAN relaxation of the perfect supercell, and band edges in the primitive cell, in our DFT code (160 atoms): 15 s on one H100.", "HISS in our DFT code: both charges' relaxations, the points of both curves, and the searches for lower electronic states (159 atoms): 258 s on one H200.", "HISS relaxation of the perfect supercell, and band edges in the primitive cell, in our DFT code (160 atoms): 33 s on one H200.", "r²SCAN in our DFT code: both charges' relaxations, the points of both curves, and the searches for lower electronic states (159 atoms): 587 s on 32 vCPUs (AMD EPYC).", "r²SCAN relaxation of the perfect supercell, and band edges in the primitive cell, in our DFT code (160 atoms): 17 s on 32 vCPUs (AMD EPYC)."]}